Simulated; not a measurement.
{"formula": "La2Ti2SiO9", "space_group": "C2/m", "property": "electric field gradients and quadrupole couplings", "method": {"name": "r²SCAN", "program": "dft", "known_error": "In our tests on 74 crystals, 83 quadrupole couplings of various elements lay typically 10% from the measured ones, and within 25% four times in five, though small ones can be far off."}, "notes": ["The gradients are for atoms at rest. Vzz is the tensor's principal value of largest size. A coupling is the size of eQVzz/h, for the isotope's tabulated quadrupole moment Q (Stone, IAEA, INDC(NDS)-0833, 2021). A site's number counts its element's sites in the structure's order.", "The remaining notes are on the crystal's structure and ground state.", "In a wide-gap oxide of Ti, V, Nb, Ta, Mo or W, the gap in r²SCAN is typically 0 to 15% below the measured edge of absorption, by our tests."], "caution": "Some of these results are doubtful; see the notes after them.", "values": {"sites": {"La1": {"Vzz_1e21_V_per_m2": -21.4, "asymmetry": 0.11, "Vzz_axis": "towards a neighbouring O", "isotope": "139La", "quadrupole_coupling_size_MHz": 107, "highest_NQR_line_MHz": 22.8}, "La2": {"Vzz_1e21_V_per_m2": -9.71, "asymmetry": 0.25, "Vzz_axis": "towards a neighbouring O", "isotope": "139La", "quadrupole_coupling_size_MHz": 48.4, "highest_NQR_line_MHz": 10.3}, "Ti1": {"Vzz_1e21_V_per_m2": -1.41, "asymmetry": 0.71, "isotope": "49Ti", "quadrupole_coupling_size_MHz": 8.42, "highest_NQR_line_MHz": 1.71}, "Ti2": {"Vzz_1e21_V_per_m2": 5.84, "asymmetry": 0.13, "isotope": "49Ti", "quadrupole_coupling_size_MHz": 34.9, "highest_NQR_line_MHz": 7.46}, "Si": {"Vzz_1e21_V_per_m2": -2.78, "asymmetry": 0.16}, "O1": {"Vzz_1e21_V_per_m2": -1.74, "asymmetry": 0.77, "isotope": "17O", "quadrupole_coupling_size_MHz": 1.08, "highest_NQR_line_MHz": 0.296}, "O2": {"Vzz_1e21_V_per_m2": 0.87, "asymmetry": 0.52, "isotope": "17O", "quadrupole_coupling_size_MHz": 0.537, "highest_NQR_line_MHz": 0.154}, "O3": {"Vzz_1e21_V_per_m2": 3.36, "asymmetry": 0.25, "isotope": "17O", "quadrupole_coupling_size_MHz": 2.08, "highest_NQR_line_MHz": 0.617}, "O4": {"Vzz_1e21_V_per_m2": 4.55, "asymmetry": 0.05, "isotope": "17O", "quadrupole_coupling_size_MHz": 2.81, "highest_NQR_line_MHz": 0.844}, "O5": {"Vzz_1e21_V_per_m2": -2.63, "asymmetry": 0.86, "isotope": "17O", "quadrupole_coupling_size_MHz": 1.63, "highest_NQR_line_MHz": 0.441}, "O6": {"Vzz_1e21_V_per_m2": 3.76, "asymmetry": 0.46, "isotope": "17O", "quadrupole_coupling_size_MHz": 2.33, "highest_NQR_line_MHz": 0.672}, "O7": {"Vzz_1e21_V_per_m2": -1.11, "asymmetry": 0.87, "isotope": "17O", "quadrupole_coupling_size_MHz": 0.688, "highest_NQR_line_MHz": 0.186}}}, "structure": {"cell": {"a": 17.023, "b": 5.744, "c": 7.662, "beta": 111.09}, "sites": [["La", "4i", 0.1057, 0, 0.6948], ["La", "4i", 0.2113, 0, 0.3044], ["Ti", "4g", 0, 0.2412, 0], ["Ti", "4i", 0.4187, 0, 0.5523], ["Si", "4i", 0.3382, 0, 0.0207], ["O", "4h", 0, 0.2783, 0.5], ["O", "4i", 0.0243, 0, 0.1779], ["O", "4i", 0.2452, 0, 0.8688], ["O", "4i", 0.3461, 0, 0.2366], ["O", "4i", 0.4724, 0, 0.8141], ["O", "8j", 0.1168, 0.2575, 0.0123], ["O", "8j", 0.1605, 0.2605, 0.482]], "relaxed_in": "r²SCAN", "starting_structure": "a measured one from the Crystallography Open Database"}, "ground_state": {"method": "r²SCAN", "program": "dft", "energy_above_hull_meV_per_atom": 0, "magnetic_order": "none"}, "notes_on_the_results": {"notes": ["Where the asymmetry is near 1, Vzz's sign and axis say little."]}, "run_times": {"this_property": ["r²SCAN single point with electric field gradients (28 atoms, 120 k-points): 10 s on 16 vCPUs (AMD EPYC)."]}}